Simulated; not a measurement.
{"formula": "La3S5", "space_group": "P6_3/mcm", "property": "Bader charges", "method": {"name": "r²SCAN, with Bader's analysis of the density", "program": "our DFT code", "known_error": "In our tests on over 100 crystals, our DFT code's and VASP's mean charges of an element differed by 0.01 e in the median, and by about 0.3 e at most, in perchlorates, where our DFT code's match a calculation with all the electrons."}, "notes": ["Sites are numbered by element in the order of the structure's list, and are given only where an element's atoms differ by 0.05 e or more.", "A Bader charge is not an oxidation state: in a salt it's usually smaller, and in an alloy it also counts how the atoms share the space.", "Our own script averages the atoms' charges, and gives any maximum of the density on a bond between two like atoms of a non-metal or metalloid to those atoms.", "Electrons between the atoms, as in an electride, count as an atom's unless the density has a maximum there."], "structure": {"cell": {"a": 8.747, "c": 5.788}, "sites": [["La", "6g", 0.362, 0, 0.25], ["S", "4d", "1/3", "2/3", 0], ["S", "6g", 0.7188, 0, 0.25]], "relaxed_in": "r²SCAN", "starting_structure": "a calculated one from the Alexandria database"}, "values": {"mean_charges_e": {"La": 1.91, "S": -1.15}, "charges_of_unlike_sites_e": {"S1": -0.98, "S2": -1.26}, "mean_basin_volumes_Å3": {"La": 20.1, "S": 26.3}}, "ground_state": {"method": "r²SCAN", "program": "our DFT code", "energy_above_hull_meV_per_atom": 69, "magnetic_order": "none"}, "run_times": {"this_property": ["Our DFT code, r²SCAN single point with Bader charges (16 atoms, 324 k-points): 29 s on 4 vCPUs (AMD EPYC)."]}}